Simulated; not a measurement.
{"formula": "ErOsB4", "space_group": "Pbam", "property": "orbital make-up of the electronic states", "method": {"name": "r²SCAN, with Löwdin's projections of the states", "program": "our DFT code", "known_error": "In our tests on 61 crystals, our DFT code and VASP agreed within 0.05 eV on a centre and 1 point on a share nine times in ten, but another choice of orbitals often changes a share by 10 to 60% of itself, and typically moves a centre by 0.1 eV, or by 0.3 for an early metal's d and 0.7 for a metal's p."}, "notes": ["Our DFT code projects the states on free atoms' orbitals, made orthogonal by Löwdin's method, and our own script averages over energy, so counts and shares are approximate.", "A shell's centre is the mean energy of the middle 80% of its filled states, over all its element's atoms, and its marks are the means around their 10% and 90% points. Its count includes its share of the bonds, so a formally empty shell has one too.", "Energies are from the Fermi level, and states are counted down to −12 eV, or −17 for Er 5d and B 2p. A shell may have gaps between its marks, so its centre is a mean and needn't be a level. Weight in a distant band can pull a mark far out, and the centre too.", "Densities of states are of both spins, and are converged to about 5%, except beside narrow peaks and in dips. Those at the Fermi level are averaged over about 0.1 eV, so beside a steep edge they take in its tail.", "The rest of the states lies in shells that aren't named, such as most elements' outer s, or in no orbital, as between the atoms. Most metals' empty p shells aren't projected on, so their neighbours' counts and shares take in part of that weight.", "The d shell of Er is wide enough to take in part of the neighbours' states, so its weight in the filled states and at the Fermi level can be too high.", "These states are calculated without spin–orbit coupling, which would split Os 5d.", "The remaining notes are on the crystal's structure and ground state.", "Er is calculated as trivalent, with its 4f electrons held in the core, so their moment and levels are left out. Its PAW file is pslibrary's, regenerated with an added f projector that was set by agreement with VASP.", "The ground state's values with spin–orbit coupling are our DFT code's without it, plus the changes that VASP finds in r²SCAN, since our DFT code can't add it with our PAW files that hold 4f electrons in the core."], "values": {"filled_shells": {"Er 5d": {"electrons_per_atom": 2.1, "centre_eV": -4.68, "lower_mark_eV": -10.4, "upper_mark_eV": -1.5}, "Os 5d": {"electrons_per_atom": 6.7, "centre_eV": -3.8, "lower_mark_eV": -7.7, "upper_mark_eV": -1.0}, "B 2p": {"electrons_per_atom": 2.5, "centre_eV": -5.3, "lower_mark_eV": -10.2, "upper_mark_eV": -2.1}}, "states_at_the_fermi_level_per_eV_per_atom": 0.13, "mean_states_per_eV_per_atom_in_ranges_from_the_fermi_level": {"−1.5 to 0 eV": 0.2, "−0.3 to 0 eV": 0.11, "0 to 0.3 eV": 0.19, "0 to 1.5 eV": 0.21}, "shares_at_the_fermi_level_percent": {"Os 5d": 44, "B 2p": 36, "Er 5d": 17, "the rest": 4}, "states_at_the_fermi_level_per_eV_per_atom_of_its_element": {"Er 5d": 0.14, "Os 5d": 0.35, "B 2p": 0.072}}, "structure": {"cell": {"a": 5.925, "b": 11.461, "c": 3.547}, "sites": [["Er", "4g", 0.1284, 0.1501, 0], ["Os", "4g", 0.1416, 0.4063, 0], ["B", "4h", 0.0246, 0.6917, 0.5], ["B", "4h", 0.1127, 0.547, 0.5], ["B", "4h", 0.136, 0.9702, 0.5], ["B", "4h", 0.2099, 0.8142, 0.5]], "relaxed_in": "r²SCAN", "starting_structure": "a calculated one from the Materials Project"}, "ground_state": {"method": "r²SCAN", "program": "our DFT code", "energy_above_hull_meV_per_atom": 0, "magnetic_order_without_4f_moments": "none"}, "notes_on_the_results": {"notes": ["Within 1.5 eV of the Fermi level the density of states, per eV and atom and averaged over about 0.1 eV, is highest (0.35) at −0.85 eV. It stays above half of that from −1.23 to −0.48 eV. Within 1.5 eV of the Fermi level it is lowest (0.10) at −0.20 eV."]}, "run_times": {"this_property": ["Our DFT code, r²SCAN single point with density of states (24 atoms, 180 k-points, 1,254-point k-mesh for the density of states): 47 s on 16 vCPUs (AMD EPYC)."]}}